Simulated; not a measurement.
{"material": "amorphous SiO₂/largely crystalline HfO₂ with an oxide layer of 50% La and 50% Th", "family": "dipole layers between amorphous silica and largely crystalline hafnia", "design": {"dopant": "Th", "codopant": "La", "share": 50}, "added_cations_1e14_per_cm2": {"La": 3.63, "Th": 3.63}, "method": "Learned potentials made this structure. NEP89 quenched the two films, and PET-MAD relaxed them, and then, with every mass set to 25 u, melted the middle of the stack at 5000 K, held it at 3200 K for 4.5 ps, cooled it to 1400 K in 9 ps and then to 100 K, and relaxed it. r²SCAN at 500 eV (PAW, Γ point, dipole correction) then relaxed it for up to 12 steps, towards 0.12 eV/Å. Atoms tagged 0 stayed where the potentials put them, and those tagged 2 moved as one body. The undoped stacks' and crystalline oxides' values were calculated beforehand in the DFT code, with the same PAW files. A threshold shift is the vacuum step of a blank, which is the same stack with a layer of HfO₂, less this stack's.", "check_against_measurements": "This method missed its check: for six elements, differences between mean shifts were 0.32 V off, where 0.25 was allowed and predicting no change gives 0.44. That supports a large change's direction, and not its size. The other quantities are unchecked. No measured shift was compared for Th.", "limits": "There is no silicon channel, gate metal or fixed charge, and the layer was put at the interface by hand. The potentials have no explicit long-range electrostatics. PET-MAD's energies favour large dipoles more than r²SCAN's do, so it probably exaggerates differences between layers. The slab's free faces can set its gap. The melt's height is fixed by an assumed volume for each oxide, which the added thickness mostly repeats.", "note": "This is one small glass. Its step scatters from glass to glass by 0.6 to 1.2 V, depending on the layer, so only the mean of many is a prediction. A state's shares are as the DFT code divides it among the atoms, and another division would give other shares.", "zero_of_the_shifts": "The blank only adds HfO₂ to HfO₂, which should shift nothing, yet its vacuum step lies 0.26 ± 0.05 V from that of the stack with no layer, for an unknown cause. So the zero of these shifts is unsure by about that much, and those from the blank were mostly more negative than the measured ones.", "threshold_shift_of_all_cells_V": {"mean": -0.472, "standard_error": 0.069, "cells": 128, "mean_from_the_stack_with_no_layer": -0.207}, "r2SCAN": {"vacuum_step_hafnia_less_silica_eV": -1.355, "slab_gap_eV": 3.969, "highest_filled_state_shares": {"O": 0.94, "Si": 0.0, "Hf": 0.02, "Th": 0.01, "La": 0.03}, "lowest_empty_state_shares": {"O": 0.36, "Si": 0.0, "Hf": 0.09, "Th": 0.02, "La": 0.53}, "threshold_shift_V": -0.469, "largest_force_left_eV_per_angstrom": 0.092, "dopants": {"La": {"effective_coordination_number": 5.62, "oxygen_bond_angstrom": 2.418, "share_of_its_oxygens_on_Si": 0.35, "share_of_its_oxygens_on_Hf": 0.74}, "Th": {"effective_coordination_number": 6.36, "oxygen_bond_angstrom": 2.355, "share_of_its_oxygens_on_Si": 0.35, "share_of_its_oxygens_on_Hf": 0.59}}, "Si_O_Si_bridges": 42, "oxygens_on_one_Si": 12, "O_O_bonds": 0}, "structure_from_the_learned_potentials": {"cell_angstrom": [10.5, 10.5, 29.0], "elements": "O Si O O O O O O Si Si O O O Si O O O Si O O Si O O O Si Si O Si Si Si Si O O O O O O Si Si O Si O Si O O O O O Si Si O O O Si O O O Si O O Si O Si O O Si Si O O O O O Hf O O O Hf O O O O O O O O O Hf O Hf O O O O O O O Hf O O O O O Hf O Hf O O O Hf O Hf Hf Hf O O O Hf O Hf Hf O O O Hf Hf O Hf O Hf O O Hf O O O Hf O Hf Hf Hf O Hf O O Th O La O La O O O O Th O O O O Th O O La O Th La O", "tags": "1100001100011111010100011011000110001000100101011100010010010101011010002121112222112222121221221112211112122222121211112112212221221111121221111111111111111111111111", "positions_angstrom": [[0.682, 2.331, 12.83], [0.832, 1.069, 9.111], [7.84, 9.416, 5.496], [8.157, 5.403, 7.286], [1.144, 0.239, 5.743], [3.814, 4.537, 5.483], [8.069, 9.101, 9.743], [6.657, 0.818, 9.608], [5.002, 1.686, 6.018], [2.759, 5.348, 6.446], [5.724, 2.92, 5.273], [5.122, 1.599, 12.36], [5.564, 8.778, 10.065], [6.143, 1.375, 13.621], [7.789, 3.789, 16.092], [7.322, 7.048, 11.033], [7.448, 3.324, 8.794], [9.781, 5.153, 11.198], [1.737, 1.59, 7.865], [0.556, 9.924, 12.275], [8.158, 5.497, 5.658], [0.932, 2.723, 5.545], [3.029, 6.828, 5.864], [9.296, 4.914, 9.663], [8.711, 7.998, 10.993], [9.995, 9.21, 8.548], [10.295, 8.654, 10.098], [1.257, 2.976, 11.454], [6.322, 9.556, 6.062], [4.019, 7.942, 6.48], [8.679, 4.283, 8.336], [5.236, 5.987, 9.869], [5.061, 7.396, 12.228], [1.177, 5.092, 6.345], [6.14, 9.698, 7.68], [0.122, 8.522, 5.5], [2.86, 2.774, 11.261], [4.744, 5.787, 8.342], [5.435, 4.437, 5.727], [9.903, 0.354, 8.598], [3.988, 3.984, 14.171], [5.652, 0.36, 5.402], [0.051, 3.935, 6.123], [4.651, 4.107, 12.639], [9.838, 3.474, 7.517], [5.202, 2.949, 10.105], [8.956, 8.503, 7.536], [1.682, 10.456, 9.95], [1.175, 9.28, 10.967], [6.189, 2.267, 8.977], [4.578, 7.365, 7.917], [5.369, 8.294, 5.648], [9.338, 4.465, 5.169], [5.735, 7.298, 10.76], [8.583, 6.984, 5.258], [2.973, 9.179, 6.39], [0.483, 2.234, 10.194], [1.333, 9.26, 6.347], [5.412, 1.902, 7.564], [0.815, 4.554, 11.363], [9.041, 8.372, 5.914], [6.846, 10.429, 13.419], [1.845, 1.586, 6.245], [9.758, 6.749, 11.396], [5.596, 4.886, 7.289], [4.457, 2.859, 11.568], [6.614, 9.714, 9.25], [3.397, 1.702, 5.836], [8.565, 8.844, 12.366], [3.217, 5.222, 8.029], [0.969, 8.95, 7.903], [6.674, 5.241, 5.028], [6.393, 7.891, 23.545], [4.627, 7.806, 14.808], [10.349, 6.152, 23.919], [9.335, 6.189, 20.352], [0.94, 5.301, 16.19], [2.127, 0.579, 16.148], [2.291, 9.648, 23.966], [5.096, 9.64, 23.915], [2.61, 4.393, 22.142], [10.39, 4.404, 21.955], [3.757, 9.604, 20.242], [6.444, 2.166, 19.72], [2.292, 6.143, 23.96], [7.865, 0.894, 22.154], [6.391, 0.892, 23.542], [7.537, 9.645, 23.972], [6.323, 4.285, 20.009], [10.396, 0.895, 21.958], [10.27, 5.471, 17.849], [10.342, 2.656, 23.909], [2.615, 0.893, 22.151], [9.102, 9.725, 20.344], [5.146, 7.885, 21.957], [7.868, 7.898, 22.161], [3.103, 7.983, 19.221], [2.56, 9.311, 14.3], [7.356, 2.47, 13.665], [5.139, 4.39, 21.949], [2.285, 2.648, 23.961], [1.243, 3.769, 19.433], [8.077, 0.911, 19.779], [5.092, 4.408, 18.446], [4.795, 0.869, 19.788], [10.398, 7.909, 21.966], [3.478, 6.12, 20.263], [7.862, 4.399, 22.149], [3.73, 6.142, 22.432], [7.533, 2.645, 23.96], [8.98, 6.148, 22.445], [1.142, 4.397, 23.539], [9.892, 8.007, 19.654], [5.145, 0.887, 21.954], [7.086, 6.043, 14.61], [5.095, 6.136, 23.911], [6.278, 7.967, 19.995], [6.35, 9.055, 16.213], [8.07, 9.332, 17.159], [8.127, 4.396, 14.171], [5.09, 2.643, 23.908], [4.689, 0.805, 17.839], [2.639, 5.349, 17.533], [1.148, 7.898, 23.549], [1.142, 0.897, 23.543], [1.247, 7.634, 19.506], [3.731, 9.644, 22.437], [7.538, 6.141, 23.97], [8.975, 2.648, 22.435], [6.626, 6.134, 20.486], [10.347, 9.656, 23.93], [3.726, 2.644, 22.431], [10.056, 8.922, 17.779], [7.944, 4.345, 18.836], [8.8, 8.603, 15.442], [1.396, 1.898, 14.805], [3.845, 2.673, 20.241], [6.388, 4.392, 23.537], [9.917, 4.37, 19.701], [8.984, 9.648, 22.449], [2.616, 7.896, 22.154], [3.059, 4.413, 19.325], [9.103, 2.576, 20.332], [6.467, 10.058, 19.916], [6.895, 8.188, 13.939], [5.045, 7.544, 18.561], [8.209, 5.831, 17.021], [2.226, 8.128, 11.284], [9.246, 0.641, 12.763], [3.067, 5.315, 14.463], [8.066, 0.743, 17.795], [2.878, 8.535, 17.307], [3.142, 2.628, 14.182], [4.141, 9.957, 15.953], [10.29, 0.569, 14.788], [1.336, 7.074, 15.239], [9.665, 5.306, 15.137], [5.393, 1.246, 15.062], [0.727, 9.185, 15.8], [5.051, 4.072, 15.401], [7.856, 7.891, 18.617], [4.49, 6.156, 16.46], [8.863, 4.423, 12.301], [2.903, 7.399, 13.288], [6.187, 2.532, 16.922], [0.975, 3.377, 15.917]]}, "structure_after_r2SCAN": {"cell_angstrom": [10.5, 10.5, 29.0], "elements": "O Si O O O O O O Si Si O O O Si O O O Si O O Si O O O Si Si O Si Si Si Si O O O O O O Si Si O Si O Si O O O O O Si Si O O O Si O O O Si O O Si O Si O O Si Si O O O O O Hf O O O Hf O O O O O O O O O Hf O Hf O O O O O O O Hf O O O O O Hf O Hf O O O Hf O Hf Hf Hf O O O Hf O Hf Hf O O O Hf Hf O Hf O Hf O O Hf O O O Hf O Hf Hf Hf O Hf O O Th O La O La O O O O Th O O O O Th O O La O Th La O", "tags": "1100001100011111010100011011000110001000100101011100010010010101011010002121112222112222121221221112211112122222121211112112212221221111121221111111111111111111111111", "positions_angstrom": [[0.578, 2.378, 12.694], [0.803, 1.096, 9.089], [7.84, 9.416, 5.496], [8.157, 5.403, 7.286], [1.144, 0.239, 5.743], [3.814, 4.537, 5.483], [8.096, 9.165, 9.727], [6.651, 0.853, 9.609], [5.002, 1.686, 6.018], [2.759, 5.348, 6.446], [5.724, 2.92, 5.273], [4.958, 1.604, 12.187], [5.583, 8.794, 10.029], [6.058, 1.386, 13.372], [7.758, 3.836, 15.778], [7.351, 7.082, 10.97], [7.448, 3.324, 8.794], [9.797, 5.181, 11.109], [1.737, 1.59, 7.865], [0.515, 9.938, 12.263], [8.158, 5.497, 5.658], [0.932, 2.723, 5.545], [3.029, 6.828, 5.864], [9.341, 5.03, 9.565], [8.75, 8.023, 10.97], [9.995, 9.21, 8.548], [10.297, 8.65, 10.092], [1.178, 3.015, 11.336], [6.322, 9.556, 6.062], [4.019, 7.942, 6.48], [8.679, 4.283, 8.336], [5.271, 5.978, 9.849], [5.062, 7.383, 12.132], [1.177, 5.092, 6.345], [6.14, 9.698, 7.68], [0.122, 8.522, 5.5], [2.75, 2.747, 11.07], [4.744, 5.787, 8.342], [5.435, 4.437, 5.727], [9.903, 0.354, 8.598], [3.798, 3.934, 14.053], [5.652, 0.36, 5.402], [0.051, 3.935, 6.123], [4.426, 4.124, 12.513], [9.838, 3.474, 7.517], [5.143, 3.018, 10.012], [8.956, 8.503, 7.536], [1.651, 10.516, 9.959], [1.171, 9.323, 10.963], [6.173, 2.293, 8.962], [4.578, 7.365, 7.917], [5.369, 8.294, 5.648], [9.338, 4.465, 5.169], [5.765, 7.308, 10.69], [8.583, 6.984, 5.258], [2.973, 9.179, 6.39], [0.354, 2.279, 10.11], [1.333, 9.26, 6.347], [5.412, 1.902, 7.564], [0.838, 4.611, 11.269], [9.041, 8.372, 5.914], [6.775, 10.468, 13.086], [1.845, 1.586, 6.245], [9.755, 6.755, 11.421], [5.596, 4.886, 7.289], [4.325, 2.882, 11.425], [6.628, 9.75, 9.238], [3.397, 1.702, 5.836], [8.592, 8.874, 12.329], [3.217, 5.222, 8.029], [0.969, 8.95, 7.903], [6.674, 5.241, 5.028], [6.204, 8.076, 23.199], [4.565, 7.781, 14.67], [10.161, 6.338, 23.572], [9.182, 6.365, 20.004], [0.898, 5.313, 15.818], [1.898, 0.536, 15.894], [2.103, 9.834, 23.619], [4.908, 9.825, 23.568], [2.421, 4.578, 21.795], [10.202, 4.589, 21.609], [3.536, 9.802, 19.904], [6.272, 2.335, 19.379], [2.103, 6.328, 23.613], [7.677, 1.079, 21.808], [6.203, 1.077, 23.195], [7.349, 9.83, 23.625], [6.217, 4.468, 19.69], [10.208, 1.081, 21.612], [10.199, 5.613, 17.48], [10.153, 2.841, 23.563], [2.427, 1.079, 21.804], [8.922, 9.889, 20.005], [4.958, 8.071, 21.61], [7.68, 8.084, 21.814], [2.935, 8.144, 18.909], [2.545, 9.305, 14.061], [7.246, 2.498, 13.344], [4.95, 4.575, 21.602], [2.097, 2.833, 23.614], [1.073, 3.912, 19.157], [7.91, 1.083, 19.467], [4.928, 4.541, 18.19], [4.611, 1.03, 19.456], [10.21, 8.095, 21.619], [3.315, 6.297, 19.942], [7.674, 4.585, 21.802], [3.541, 6.328, 22.086], [7.344, 2.83, 23.614], [8.792, 6.334, 22.098], [0.953, 4.582, 23.192], [9.765, 8.179, 19.325], [4.956, 1.072, 21.607], [7.011, 6.065, 14.339], [4.906, 6.321, 23.564], [6.153, 8.135, 19.676], [6.282, 9.291, 15.868], [7.973, 9.47, 16.877], [8.024, 4.408, 13.881], [4.902, 2.829, 23.561], [4.514, 0.951, 17.516], [2.494, 5.436, 17.27], [0.959, 8.084, 23.202], [0.954, 1.082, 23.197], [1.098, 7.735, 19.208], [3.543, 9.829, 22.091], [7.349, 6.326, 23.623], [8.787, 2.834, 22.089], [6.484, 6.315, 20.215], [10.159, 9.842, 23.583], [3.538, 2.829, 22.084], [9.958, 9.126, 17.477], [7.78, 4.552, 18.468], [8.658, 8.405, 15.295], [1.176, 1.924, 14.664], [3.638, 2.798, 19.924], [6.199, 4.578, 23.19], [9.757, 4.556, 19.33], [8.796, 9.834, 22.103], [2.428, 8.081, 21.807], [2.883, 4.556, 19.062], [8.9, 2.779, 19.99], [6.294, 10.227, 19.617], [6.812, 8.24, 13.745], [4.901, 7.728, 18.262], [8.186, 5.995, 16.588], [2.228, 8.163, 11.171], [9.122, 0.742, 12.47], [2.805, 5.212, 14.376], [7.926, 0.901, 17.503], [2.698, 8.593, 16.991], [2.995, 2.555, 14.089], [4.001, 10.042, 15.718], [10.017, 0.635, 14.579], [1.192, 7.118, 14.848], [9.637, 5.282, 14.744], [5.362, 1.283, 14.828], [0.572, 9.187, 15.413], [4.937, 4.105, 15.189], [7.715, 8.036, 18.286], [4.413, 6.171, 16.311], [8.842, 4.303, 12.044], [2.894, 7.352, 13.135], [6.154, 2.617, 16.674], [0.808, 3.36, 15.831]]}, "run_times": ["melt and quench of 2 cells with the learned potential PET-MAD, 64 runs (166 atoms): 2,621 to 6,286 s each on 4 vCPUs (AMD EPYC, Intel Xeon).", "r²SCAN relaxation, 128 runs (166 atoms): 142 to 2,035 s each on 16 vCPUs (AMD EPYC, Intel Xeon).", "HSE06 single point, 4 runs (166 atoms): 445 to 639 s each on 16 vCPUs (AMD EPYC)."]}